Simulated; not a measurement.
{"property": "hyperfine couplings of a paramagnetic defect, as ESR and ENDOR would see them", "host": "α-quartz SiO₂", "formula": "SiO2", "defect": "C on a site of Si next to Zr on a site of Si", "symbol": "C_Si–Zr_Si", "charge": -1, "spin_S": "1/2", "method": "Every coupling is calculated by DFT, and not measured, in the plane-wave PAW program VASP 6.6.1 (a patched build), with the tensors as in Szász, Hornos, Marsman and Gali (Phys. Rev. B 88, 075202). Each is under its method's name: the screened hybrid HSE06; DD-PBE0, an unscreened hybrid with a share of 1/ε∞ = 0.417 of exact exchange (with ε∞ from r²SCAN in our DFT code); the meta-GGA r²SCAN; or the GGA PBEsol. With less exact exchange a trapped carrier tends to spread further. The cell has 144 sites, on r²SCAN's lattice from our DFT code, with the Γ point alone, a cutoff of 400 eV and the PAW files C, O, Si_GW and Zr_sv_GW. The starting structure and the spin came from an earlier search over sites, shapes and spins, in r²SCAN and HSE06 in our DFT code. HSE06 relaxed it at that spin, aiming at forces under 0.05 eV/Å. Each method was then made self-consistent at that one structure and spin, from HSE06's orbitals. The contact term includes VASP's perturbative term for the core's polarisation at C and O, which VASP finds with a GGA's potential in every method. It leaves out the frozen core's polarisation at Si and Zr. The calculation is scalar-relativistic, with no spin–orbit coupling, and so has no g shift and no orbital term. It has no vibrations either. Nuclear spins, moments and abundances are from EasySpin's table, after Stone (IAEA INDC(NDS)-0658 and 0650).", "lab_check": "For nuclei other than transition-metal guests' own, the method passed its check against 73 measured couplings of 45 centres: HSE06's median error in a coupling's size was 7%, with 65 within 30%. DD-PBE0's was 7%, r²SCAN's 10% and PBEsol's 19%. HSE06's median error in 16 measured quadrupole couplings' sizes was 8%, and 58 of 71 centres had the point group of their source's model. Signs weren't checked, and many of the measured values were read from abstracts or from others' tables. Another 8 measured centres have no finished calculation.", "known_error": "In tests in HSE06 on a few centres, the largest coupling of the atom with the most spin changed by up to 7% in a cell twice as large (5 centres, in SiC, AlN, Si₃N₄ and HfO₂), by up to 3% with a higher cutoff and finer grids (9 centres), and by under 1% when relaxed further (10). In the first two of those tests, weaker couplings changed by up to 11% and 6%. All of those were at the Γ point. For five more centres in smaller cells of InGaZnO₄, In₂O₃ and ZnO, three of them at a mean-value point, the higher cutoff and finer grids changed none by over 4%. In narrower gaps the spin reaches further, and the errors are larger: for Se⁺ in Si, in PBEsol, 512 sites on a mesh changed the nearest Si's coupling by about 20%, and a weaker one by over a factor of two. Each PAW file was tested on a few small radicals or free ions, against all-electron X2C in PySCF in the same functional, with the coupling's operator by our own code. Each isotope below has VASP's error in a for the worst test with s-like spin, and for the worst with pure p or d spin, whose a comes from polarisation alone, where there was such a test. Those errors are percentages of the all-electron HSE06 value, and a positive one lies on the side away from zero. With p or d spin, much of r²SCAN's and PBEsol's difference from HSE06 in a is this error in the core's treatment, so b and the atoms' spins compare the functionals more fairly. The field gradients weren't tested in that way. Quadrupole couplings of B, Zn, Ga, Ge and In may be somewhat off. Searching 61 defects again, with three times the random moves, found a lower state at 7 of their 183 stable charges (4%).", "definitions": "Couplings are for H = S·A·I, with the state's whole spin S, and include the sign of the isotope's magnetic moment. The isotropic part a is the contact term. The axial part b is half of the dipolar principal value of largest size, so an axial tensor has a + 2b along its axis and a − b across it. At g = 2, 28.0 MHz splits a line by 1 mT. Vzz is the electric field gradient's principal value of largest size, and η is |Vxx − Vyy|/|Vzz|. In the methods other than HSE06, b and Vzz are from the principal values whose axes lie nearest to HSE06's. An atom's spin is the net spin, in electrons, of all the space that is nearer to it than to any other atom, so a vacancy's is shared among its neighbours. The parts by angular momentum are those within its PAW sphere, which misses much of a diffuse orbital and can take in some of a neighbour's. Places are in Å from the defect's middle. They and the axes are in the Cartesian frame of the primitive cell below. A small v is a vacancy.", "notes": ["The search met a lower state, at this charge or another, in which the host had rearranged further or another defect had formed. That state wasn't taken as a start.", "A small a of Zr is rough, and wasn't used in finding the point group. The couplings were calculated with VASP's fine grid doubled. "], "structure_in_HSE06": {"in_words": "One Zr lies 0.73 Å from a 4-fold site of Si, with 5 O at 1.94 to 2.13 Å. One C lies between the sites, with 3 O at 1.31 to 1.38 Å. A 4-fold site of Si is empty, 2.38 Å from the Zr and 1.32 Å from the C. Those two atoms are 3.04 Å apart.", "atoms_as_element_x_y_z_spin": ["Zr -1.58 0.30 0.73 0.03", "C 1.14 -0.69 -0.21 0.65", "O 0.11 -0.75 0.60 0.10", "O 0.83 -0.74 -1.55 0.08", "O 2.05 0.30 0.08 0.09", "O -0.67 1.60 -0.70 0.00", "O -1.74 1.38 2.34 0.00", "O -3.15 0.59 -0.37 0.00", "O -2.54 -1.19 1.77 0.00"]}, "spin_on_all_atoms_by_element": {"HSE06": {"C": 0.65, "O": 0.31, "Si": 0.01, "Zr": 0.03}, "DD-PBE0": {"C": 0.67, "O": 0.3, "Si": 0.0, "Zr": 0.03}, "r²SCAN": {"C": 0.65, "O": 0.31, "Si": 0.01, "Zr": 0.04}, "PBEsol": {"C": 0.6, "O": 0.35, "Si": 0.01, "Zr": 0.04}}, "isotopes": {"¹³C": {"I": "1/2", "γ/2π_MHz/T": 10.708, "natural_abundance_percent": 1.07, "tests_on_radicals": {"with s-like spin": {"all_electron_a_in_HSE06_MHz": 288, "VASP's_error_percent": {"HSE06": 1, "r²SCAN": 9, "PBEsol": 5}}, "with pure p spin": {"all_electron_a_in_HSE06_MHz": 83.2, "VASP's_error_percent": {"HSE06": 5, "r²SCAN": 40, "PBEsol": 19}}, "VASP's_error_in_b_in_HSE06_percent": 3}}, "⁹¹Zr": {"I": "5/2", "γ/2π_MHz/T": -3.975, "Q_barn": -0.176, "natural_abundance_percent": 11.22, "tests_on_radicals": {"with pure d spin": {"all_electron_a_in_HSE06_MHz": 241, "VASP's_error_percent": {"HSE06": 16, "r²SCAN": 58}}, "with s-like spin": {"all_electron_a_in_HSE06_MHz": -255, "VASP's_error_percent": {"HSE06": -12, "r²SCAN": -9, "PBEsol": -10}}, "VASP's_error_in_b_in_HSE06_percent": 0}}, "¹⁷O": {"I": "5/2", "γ/2π_MHz/T": -5.774, "Q_barn": -0.0256, "natural_abundance_percent": 0.038, "tests_on_radicals": {"with s-like spin": {"all_electron_a_in_HSE06_MHz": -275, "VASP's_error_percent": {"HSE06": 3, "r²SCAN": 15, "PBEsol": 6}}, "with pure p spin": {"all_electron_a_in_HSE06_MHz": -58.8, "VASP's_error_percent": {"HSE06": 5, "r²SCAN": 69, "PBEsol": 19}}, "VASP's_error_in_b_in_HSE06_percent": 2}}, "²⁹Si": {"I": "1/2", "γ/2π_MHz/T": -8.465, "natural_abundance_percent": 4.6832, "tests_on_radicals": {"with s-like spin": {"all_electron_a_in_HSE06_MHz": -416, "VASP's_error_percent": {"HSE06": 1, "r²SCAN": -5, "PBEsol": 2}}, "with pure p spin": {"all_electron_a_in_HSE06_MHz": -145, "VASP's_error_percent": {"HSE06": 3, "r²SCAN": -15, "PBEsol": 8}}, "VASP's_error_in_b_in_HSE06_percent": -1}}}, "about_the_shells": "No symmetry was imposed on the runs. The approximate point group has those of the crystal's operations that keep the nearby atoms within 0.07 Å (0.2 Å in a flexible network, if its bonds match), and the main spins and their couplings within 15%, in HSE06 or on a mesh if one was run. Spins and tensors are averaged over it, since the supercell and its k-point often have less symmetry than the defect. Where they split like nuclei by more than that, the group found is too low. A shell is the nuclei of one element that lie about as far from the defect's middle and whose principal values match within about 5% of the largest, by symmetry or by chance. Its values are their mean, and its place, neighbours and axis are those of one of them. Only the defect's own atoms, those with the most spin and the most strongly coupled are given, and none that lies nearly as close to the defect's image in the next cell. The values are for one frozen structure, whose spin can be gathered on fewer atoms than ESR finds. A real centre that hops or tunnels between like distortions shows their average, and one on another of the host's sites may differ.", "approximate_point_group": "C1", "shells": [{"nucleus": "¹³C", "count": 1, "role": "the defect's own and the one with the most spin in HSE06", "place_Å": "1.14 -0.69 -0.21", "neighbours": "3 O at 1.31 to 1.38 Å", "spin_on_each_atom": {"HSE06": 0.648, "DD-PBE0": 0.669, "r²SCAN": 0.65, "PBEsol": 0.599}, "spin_in_its_sphere_in_HSE06": {"s": 0.066, "p": 0.34}, "isotropic_a_MHz": {"HSE06": 427, "DD-PBE0": 451, "r²SCAN": 476, "PBEsol": 372}, "core's_part_of_a_in_HSE06_MHz": -71.0, "axial_b_MHz": {"HSE06": 69.2, "DD-PBE0": 71.7, "r²SCAN": 71.5, "PBEsol": 62.4}, "principal_values_in_HSE06_MHz": [566, 358, 358], "axis_of_b_in_HSE06": "-0.51 0.84 -0.16"}, {"nucleus": "⁹¹Zr", "count": 1, "role": "the defect's own", "place_Å": "-1.58 0.30 0.73", "from_the_nearest_atom_with_the_most_spin_Å": 3.04, "neighbours": "5 O at 1.94 to 2.13 Å", "spin_on_each_atom": {"HSE06": 0.032, "DD-PBE0": 0.027, "r²SCAN": 0.036, "PBEsol": 0.043}, "spin_in_its_sphere_in_HSE06": {"s": 0.007, "p": 0.001, "d": 0.027}, "isotropic_a_MHz": {"HSE06": -30.1, "DD-PBE0": -30.4, "r²SCAN": -26.1, "PBEsol": -29.0}, "axial_b_MHz": {"HSE06": -3.09, "DD-PBE0": -2.91, "r²SCAN": -2.86, "PBEsol": -3.63}, "principal_values_in_HSE06_MHz": [-36.2, -27.3, -26.6], "axis_of_b_in_HSE06": "0.97 -0.25 -0.04", "quadrupole_coupling_eQVzz/h_MHz": {"HSE06": -53.7, "DD-PBE0": -54.4, "r²SCAN": -53.7, "PBEsol": -52.4}, "η_in_HSE06": 0.31}, {"nucleus": "¹⁷O", "count": 1, "place_Å": "0.11 -0.75 0.60", "from_the_nearest_atom_with_the_most_spin_Å": 1.31, "neighbours": "1 C at 1.31 Å and 1 Zr at 2.00 Å", "spin_on_each_atom": {"HSE06": 0.096, "DD-PBE0": 0.093, "r²SCAN": 0.089, "PBEsol": 0.102}, "spin_in_its_sphere_in_HSE06": {"s": 0.008, "p": 0.064}, "isotropic_a_MHz": {"HSE06": -70.7, "DD-PBE0": -71.7, "r²SCAN": -78.0, "PBEsol": -68.4}, "core's_part_of_a_in_HSE06_MHz": 10.8, "axial_b_MHz": {"HSE06": -16.7, "DD-PBE0": -17.0, "r²SCAN": -16.2, "PBEsol": -16.1}, "principal_values_in_HSE06_MHz": [-104, -54.2, -53.8], "axis_of_b_in_HSE06": "-0.53 0.84 -0.13", "quadrupole_coupling_eQVzz/h_MHz": {"HSE06": -7.73, "DD-PBE0": -7.97, "r²SCAN": -7.65, "PBEsol": -7.14}, "η_in_HSE06": 0.32}, {"nucleus": "¹⁷O", "count": 1, "place_Å": "2.05 0.30 0.08", "from_the_nearest_atom_with_the_most_spin_Å": 1.38, "neighbours": "1 C at 1.38 Å and 1 Si at 1.63 Å", "spin_on_each_atom": {"HSE06": 0.093, "DD-PBE0": 0.09, "r²SCAN": 0.092, "PBEsol": 0.098}, "spin_in_its_sphere_in_HSE06": {"s": 0.002, "p": 0.066}, "isotropic_a_MHz": {"HSE06": -16.3, "DD-PBE0": -17.3, "r²SCAN": -24.8, "PBEsol": -14.3}, "core's_part_of_a_in_HSE06_MHz": 12.8, "axial_b_MHz": {"HSE06": -17.5, "DD-PBE0": -17.5, "r²SCAN": -17.7, "PBEsol": -17.1}, "principal_values_in_HSE06_MHz": [-51.3, 1.52, 0.85], "axis_of_b_in_HSE06": "-0.19 0.98 0.00", "quadrupole_coupling_eQVzz/h_MHz": {"HSE06": -8.41, "DD-PBE0": -8.56, "r²SCAN": -8.3, "PBEsol": -8.02}, "η_in_HSE06": 0.58}, {"nucleus": "¹⁷O", "count": 1, "place_Å": "0.83 -0.74 -1.55", "from_the_nearest_atom_with_the_most_spin_Å": 1.37, "neighbours": "1 C at 1.37 Å and 1 Si at 1.62 Å", "spin_on_each_atom": {"HSE06": 0.078, "DD-PBE0": 0.075, "r²SCAN": 0.076, "PBEsol": 0.082}, "spin_in_its_sphere_in_HSE06": {"s": 0.001, "p": 0.055}, "isotropic_a_MHz": {"HSE06": -5.17, "DD-PBE0": -5.83, "r²SCAN": -12.3, "PBEsol": -3.64}, "core's_part_of_a_in_HSE06_MHz": 10.8, "axial_b_MHz": {"HSE06": -15.2, "DD-PBE0": -15.3, "r²SCAN": -15.3, "PBEsol": -14.7}, "principal_values_in_HSE06_MHz": [-35.6, 10.4, 9.73], "axis_of_b_in_HSE06": "-0.44 0.70 -0.56", "quadrupole_coupling_eQVzz/h_MHz": {"HSE06": -8.53, "DD-PBE0": -8.68, "r²SCAN": -8.45, "PBEsol": -8.14}, "η_in_HSE06": 0.59}, {"nucleus": "²⁹Si", "count": 1, "place_Å": "1.59 -1.90 -2.41", "from_the_nearest_atom_with_the_most_spin_Å": 2.54, "neighbours": "4 O at 1.60 to 1.62 Å", "spin_on_each_atom": {"HSE06": 0.003, "DD-PBE0": 0.002, "r²SCAN": 0.003, "PBEsol": 0.004}, "spin_in_its_sphere_in_HSE06": {"s": 0.002, "p": 0.003}, "isotropic_a_MHz": {"HSE06": -22.5, "DD-PBE0": -21.4, "r²SCAN": -22.2, "PBEsol": -23.2}, "axial_b_MHz": {"HSE06": -2.1, "DD-PBE0": -2.02, "r²SCAN": -2.09, "PBEsol": -2.25}, "principal_values_in_HSE06_MHz": [-26.6, -20.4, -20.3], "axis_of_b_in_HSE06": "-0.27 0.48 0.83"}, {"nucleus": "¹⁷O", "count": 1, "place_Å": "2.64 -2.61 -1.43", "from_the_nearest_atom_with_the_most_spin_Å": 2.72, "neighbours": "2 Si at 1.60 Å", "spin_on_each_atom": {"HSE06": 0.022, "DD-PBE0": 0.022, "r²SCAN": 0.023, "PBEsol": 0.025}, "spin_in_its_sphere_in_HSE06": {"s": 0.001, "p": 0.008}, "isotropic_a_MHz": {"HSE06": -7.58, "DD-PBE0": -7.38, "r²SCAN": -9.32, "PBEsol": -9.15}, "core's_part_of_a_in_HSE06_MHz": 1.45, "axial_b_MHz": {"HSE06": -2.37, "DD-PBE0": -2.38, "r²SCAN": -2.66, "PBEsol": -2.36}, "principal_values_in_HSE06_MHz": [-12.3, -5.29, -5.13], "axis_of_b_in_HSE06": "-0.37 0.51 0.78", "quadrupole_coupling_eQVzz/h_MHz": {"HSE06": -5.32, "DD-PBE0": -5.41, "r²SCAN": -5.07, "PBEsol": -5.04}, "η_in_HSE06": 0.26}, {"nucleus": "²⁹Si", "count": 1, "place_Å": "3.03 0.04 1.36", "from_the_nearest_atom_with_the_most_spin_Å": 2.57, "neighbours": "4 O at 1.61 to 1.63 Å", "spin_on_each_atom": {"HSE06": 0.001, "DD-PBE0": 0.001, "r²SCAN": 0.001, "PBEsol": 0.003}, "spin_in_its_sphere_in_HSE06": {"s": 0.001, "p": 0.001, "d": 0.001}, "isotropic_a_MHz": {"HSE06": -6.99, "DD-PBE0": -6.41, "r²SCAN": -6.88, "PBEsol": -7.08}, "axial_b_MHz": {"HSE06": -1.38, "DD-PBE0": -1.33, "r²SCAN": -1.38, "PBEsol": -1.46}, "principal_values_in_HSE06_MHz": [-9.74, -5.71, -5.51], "axis_of_b_in_HSE06": "0.54 0.41 0.73"}], "agreement_between_methods": {"about": "Each is against HSE06. The overlap is 1 − Σ|s − s′|/Σ(|s| + |s′|) over all atoms, and is 1 where their spins are the same. The counts and the mean are over the shells above that have a principal value of 5 MHz or more in HSE06, and the mean is of the changes' sizes, in the principal value whose axis lies nearest to that of HSE06's largest.", "DD-PBE0": {"overlap_of_the_atoms'_spins": 0.98, "shells_with_the_same_sign_of_a": "8 of 8", "same_strongest_shell": true, "mean_change_in_the_largest_principal_value_percent": 3}, "r²SCAN": {"overlap_of_the_atoms'_spins": 0.99, "shells_with_the_same_sign_of_a": "8 of 8", "same_strongest_shell": true, "mean_change_in_the_largest_principal_value_percent": 11}, "PBEsol": {"overlap_of_the_atoms'_spins": 0.95, "shells_with_the_same_sign_of_a": "8 of 8", "same_strongest_shell": true, "mean_change_in_the_largest_principal_value_percent": 6}}, "host_crystal": {"space_group": "P3_221", "primitive_cell_Å": ["4.9192 0.0000 0.0000", "-2.4596 4.2602 0.0000", "0.0000 0.0000 5.4160"], "supercell_matrix": [[-2, 1, 0], [-2, -3, 0], [2, 1, 2]], "nearest_image_Å": 13}, "run_times": ["a rough start in PBEsol or PBEsol+U, an HSE06 relaxation, and the couplings in HSE06 and then in the three other methods, in VASP (144 atoms): 10,145 s on 16 vCPUs (AMD EPYC)."]}